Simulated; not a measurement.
{"formula": "Ba3Sc2S6", "space_group": "I4/mmm", "property": "band gap", "method": {"name": "HSE06, without phonons or spin–orbit coupling, but for the values that name the coupling", "program": "dft", "known_error": "In our tests on 150 semiconductors to which it gave 1 to 4 eV, HSE06 missed the measured gap by 0.3 eV on average, and was up to about 1 eV too narrow in ionic ones."}, "notes": ["Coordinates of k are in the reciprocal axes of the conventional cell."], "caution": "The crystal's structure or ground state is in some doubt; see the notes after the results.", "values": {"band_gap_eV": 1.94, "gap_type": "direct", "valence_top_at": "zone-boundary point k = (0.5, 0.5, 0)", "conduction_bottom_at": "zone-boundary point k = (0.5, 0.5, 0)", "least_direct_gap_eV": 1.94, "band_gap_with_spin_orbit_eV": 1.94}, "structure": {"cell": {"a": 4.927, "c": 24.814}, "sites": [["Ba", "2a", 0, 0, 0], ["Ba", "4e", 0, 0, 0.1758], ["Sc", "4e", 0, 0, 0.3971], ["S", "4e", 0, 0, 0.301], ["S", "8g", 0, 0.5, 0.0826]], "relaxed_in": "r²SCAN+rVV10", "starting_structure": "a calculated one from the Alexandria database"}, "ground_state": {"method": "r²SCAN+rVV10", "program": "dft", "energy_above_hull_meV_per_atom": 55, "band_gap_eV": 1.3, "magnetic_order": "none"}, "notes_on_the_results": {"notes": ["Spin–orbit coupling doesn't change the gap in r²SCAN on this structure, and so is taken not to change HSE06's.", "The remaining notes are on the crystal's structure and ground state.", "The crystal lies 55 meV per atom above another structure of this formula, one from our own calculations in space group R-3c."]}, "run_times": {"this_property": ["HSE06 single point with band energies (11 atoms, 64 k-points, bands at 1 k-point): 20 s on 16 vCPUs (AMD EPYC).", "r²SCAN single point, 2 runs (11 atoms): 6 s (49 k-points) and 10 s (128 k-points) on 4 vCPUs.", "r²SCAN single point with band energies, 3 runs (11 atoms, 49 k-points): from 8 s (bands at 10 k-points) to 13 s (bands at 49 k-points) on 4 vCPUs, summing to 30 s.", "r²SCAN+SOC single point with band energies (11 atoms, 49 k-points, with a search for the band edges over many further k-points): 12 s on 16 vCPUs (AMD EPYC).", "Together these used 12 vCPU-minutes.", "Of these, the runs added for a study of the band edges with spin–orbit coupling (methods run: r²SCAN, r²SCAN+SOC) used 6.3 vCPU-minutes.", "A calculation may also rest on runs that weren't added for it."]}}